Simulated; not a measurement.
{"formula": "Sr8Bi5As", "space_group": "I-4", "property": "band gap", "method": {"name": "HSE06, without phonons or spin–orbit coupling", "program": "dft", "known_error": "In our tests HSE06 closed several narrow gaps, of up to 0.3 eV, and an optical one of 0.75 eV. A zero can also be false where the real crystal has a lower symmetry."}, "caution": "The crystal's structure or ground state is in some doubt; see the notes after the results.", "values": {"band_gap_eV": 0.0, "band_gap_with_spin_orbit_eV": null}, "structure": {"cell": {"a": 9.964, "c": 10.049}, "sites": [["Sr", "8g", 0.0696, 0.1912, 0.3018], ["Sr", "8g", 0.073, 0.3275, 0.9555], ["Bi", "2a", 0, 0, 0], ["Bi", "8g", 0.1223, 0.2512, 0.6289], ["As", "2c", 0, 0.5, 0.25]], "relaxed_in": "r²SCAN+rVV10", "starting_structure": "a calculated one from the Alexandria database"}, "ground_state": {"method": "r²SCAN+rVV10", "program": "dft", "energy_above_hull_meV_per_atom": 35, "band_gap_eV": 0.0, "band_gap_with_spin_orbit_eV": 0.0, "magnetic_order": "none"}, "notes_on_the_results": {"notes": ["HSE06 with spin–orbit coupling wasn't run, since so plain a metal would have no gap with it either.", "The remaining notes are on the crystal's structure and ground state.", "The ground state's Fermi level lies about 0.6 eV below a gap of about 1.3 eV, with 2 holes between them for every 14 atoms.", "Spin–orbit coupling takes the ground state's density of states at the Fermi level from 0.75 to 0.37 per eV per atom. So large a change may come from a sharp peak, and is then unreliable."]}, "run_times": {"this_property": ["HSE06 single point with band energies (14 atoms, 32 k-points, bands at 3 k-points): 51 s on 16 vCPUs (AMD EPYC)."]}}